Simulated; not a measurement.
{"formula": "Sn", "space_group": "Pm-3m", "property": "relaxed structure and formation energy", "method": {"name": "r²SCAN", "program": "dft", "known_error": "On elements in our tests, it missed measured volumes by 1.5% on average. Its competing phases and elements may have used any of our builds. Put on one zero, their energies agreed within 0.13 meV per atom in nine of ten, but about one magnetic run in fifty ended in another state."}, "notes": ["A learned potential took the relaxation's first steps, and DFT finished it. No distortion of lower symmetry was looked for, except any that an order of spins or orbitals brings, so the crystal may be unstable against one.", "The values with spin–orbit coupling rest on a further run, with no atom moved. All the others leave it out.", "The hull is built from a list of measured and predicted phases of these elements, in the same method. Most of those were relaxed by a learned potential and then loosely by DFT, which in a few left the potential's cell as it was.", "The states at the Fermi level are averaged over about 0.1 eV.", "The formation energy is relative to grey Sn.", "r²SCAN puts grey tin, the reference for Sn, about 0.1 eV per atom too far below white tin, the metal (against the real difference in Mehl et al., arXiv:2010.07168). So a metal's formation energy can be about 0.1 eV too high for each Sn atom, as our fit to measured intermetallics also finds, with a wide scatter. That changes its energy above the hull only where elemental Sn is a competing phase."], "values": {"formation_energy_eV_per_atom": 0.142, "energy_above_hull_meV_per_atom": 142, "cohesive_energy_eV_per_atom": 3.12, "band_gap_eV": 0.0, "states_at_fermi_level_per_eV_per_atom": 0.55, "unenhanced_sommerfeld_coefficient_mJ_per_K2_per_mol_of_atoms": 1.29, "density_g_per_cm3": 6.91, "volume_Å3_per_atom": 28.53, "magnetic_order": "none", "formation_energy_with_spin_orbit_eV_per_atom": 0.14, "band_gap_with_spin_orbit_eV": 0.0, "states_at_fermi_level_with_spin_orbit_per_eV_per_atom": 0.47, "dimensions_of_bonding": 3, "is_polar": false, "nearest_neighbours_Å": {"Sn–Sn": 3.06}, "neighbours": {"Sn": "6 Sn at 3.06 Å [octahedron]"}}, "measured": ["Measured on Sn (I41/amd): Sommerfeld coefficient 1.83 mJ/(K²·mol of atoms).", "Measured on Sn (I41/amd): Sommerfeld coefficient 1.84 mJ/(K²·mol of atoms) (low-temperature linear term, rough value).", "Measured on Sn (phase not stated): Sommerfeld coefficient 1.78 mJ/(K²·mol of atoms) (extrapolated to 0 K).", "Measured on Sn (α (gray tin), Fd-3m): band gap 0.0 eV (zero-gap).", "Measured on Sn (α, Fd-3m): band gap 0.0 eV (300 K).", "Measured on Sn (α): band gap 0.0 eV (300 K, direct).", "Measured on Sn (I41/amd): cohesive energy 3.12 eV per atom (sublimation energy).", "Measured on Sn (I41/amd): cohesive energy 301.7 kJ/mol.", "Measured on Sn (I41/amd): cohesive energy 301.2 kJ/mol (bulk heat of sublimation).", "Measured on Sn (body-centred tetragonal, I41/amd): density 7.28 g/cm³.", "Measured on Sn (phase not stated): density 7.3 g/cm³ (293 K, higher of two allotrope values).", "Measured on Sn (white (β), I41/amd): density 7.28 g/cm³ (298 K).", "Measured on Sn (grey tin, Fd-3m): formation enthalpy -2.09 kJ/mol (298 K, relative to white tin).", "Measured on Sn (grey, Fd-3m): formation enthalpy -2.1 kJ/mol, or -0.0218 eV/atom (298 K).", "Measured on Sn (gray, Fd-3m): formation enthalpy -0.5 kcal/mol (298 K).", "Measured on Sn (I41/amd): volume 27.05 Å³/atom (diffraction).", "Measured on Sn (I41/amd): volume 27.06 Å³/atom (298 K, diffraction)."], "structure": {"cell": {"a": 3.056}, "sites": [["Sn", "1a", 0, 0, 0]], "relaxed_in": "r²SCAN", "before_relaxation": {"source": "a calculated one from the Open Quantum Materials Database", "space_group": "Pm-3m", "cell": {"a": 3.079}, "sites": [["Sn", "1a", 0, 0, 0]]}}, "notes_on_the_results": {"notes": ["Another structure of this formula, a measured one (COD 9008568) in space group Fd-3m, lies 142 meV per atom below the crystal. That structure has a formation energy of 0.000 eV per atom and 35.6 Å³ per atom, and is listed with 2 atoms in its primitive cell. On its own mesh of k-points, that structure's gap is zero in r²SCAN.", "No moments survive from a start with parallel spins."]}, "run_times": {"relaxation_and_ground_state": ["The learned potential PET-MAD, first guess at the structure, which DFT may not use (1 atom): 14 s on 4 vCPUs (Intel Xeon).", "r²SCAN single point (1 atom, 500 k-points, spin-polarised): 4 s on 4 vCPUs (AMD EPYC).", "r²SCAN relaxation, 2 runs (1 atom, 4 steps): 5 s (3,456 k-points) and 7 s (6,750 k-points) on 4 vCPUs (AMD EPYC).", "r²SCAN single point with band energies (1 atom, 1,458 k-points, bands at 248 k-points): 5 s on 4 vCPUs (AMD EPYC).", "r²SCAN single point with density of states (1 atom, 4,394 k-points): 8 s on 4 vCPUs (AMD EPYC).", "r²SCAN+SOC single point with density of states (1 atom, 4,394 k-points): 9 s on 4 vCPUs (AMD EPYC).", "Together these used 3.5 vCPU-minutes."]}}